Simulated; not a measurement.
{"series": "Sn in place of In at the dislocations of InP", "what_changes": "the dislocation", "about": "These values are gathered from the members' own records, and the series may have further members that aren't given here. A pair of members is compared in the methods that have both. The methods disagree on it if two put it in opposite orders, each by more than any stated margin, and it's otherwise too close to tell if one is within that margin. Signs are counted likewise. A percentage is null where the mean size is within the margin. Agreement between methods doesn't show that they're right.", "quantities": [{"quantity": "the binding energy at the best place found, with the Fermi level at mid-gap unless a note says otherwise, in eV (positive for attraction)", "methods_and_checks": ["Plane-wave PAW DFT, on periodic arrays of dislocations 1 to 4 nm apart. r²SCAN relaxed the structures, and the other methods are single points. This kind of calculation missed its small check against measurements. In Si, r²SCAN binds neutral O 44% and neutral B 90% more strongly than measured, and neutral Au 53% more weakly, though measurements average over sites. A weaker check of sites, mostly against images of nitride alloys, passed with 9 of 10: in eight cases in GaN, AlN and diamond (four from one experiment) r²SCAN puts the solute on the observed side of the core, as its size alone would, and in GaN it picks the dislocation that gathers more Al, but not the one that gathers more Mg. Binding energies in other hosts, and the charge levels, are unchecked."], "members": [{"member": "30° Shockley partial (In core)", "note": "Its charge is +1 at the core and +1 in the perfect crystal. Its Fermi level is 65% of the way up the gap. Its record lists doubts.", "r²SCAN": 0.74, "HSE06": 0.75, "dielectric-dependent r²SCAN hybrid": 0.76}, {"member": "30° Shockley partial (P core)", "note": "Its charge is +1 at the core and +1 in the perfect crystal. Its record lists doubts.", "r²SCAN": 0.02, "HSE06": 0.02, "dielectric-dependent r²SCAN hybrid": 0.02}, {"member": "90° Shockley partial (In core; double period)", "note": "Its charge is +1 at the core and +1 in the perfect crystal. Its Fermi level is 64% of the way up the gap. Its record lists doubts.", "r²SCAN": 0.83, "HSE06": 0.84, "dielectric-dependent r²SCAN hybrid": 0.86}, {"member": "90° Shockley partial (P core; double period)", "note": "Its charge is +1 at the core and +1 in the perfect crystal. Its record lists doubts.", "r²SCAN": -0.01, "HSE06": -0.01, "dielectric-dependent r²SCAN hybrid": -0.02}, {"member": "perfect 60° dislocation (In core)", "note": "Its charge is +1 at the core and +1 in the perfect crystal. Its record lists doubts.", "r²SCAN": 0.19, "HSE06": 0.2, "dielectric-dependent r²SCAN hybrid": 0.19}, {"member": "perfect 60° dislocation (P core)", "note": "Its charge is +1 at the core and +1 in the perfect crystal. Its Fermi level is 63% of the way up the gap. Its record lists doubts.", "r²SCAN": 0.44, "HSE06": 0.46, "dielectric-dependent r²SCAN hybrid": 0.46}, {"member": "Lomer edge dislocation (In core)", "note": "Its charge is +1 at the core and +1 in the perfect crystal. Its record lists doubts.", "r²SCAN": 0.97, "HSE06": 1.01, "dielectric-dependent r²SCAN hybrid": 1.01}, {"member": "Lomer edge dislocation (P core)", "note": "Its charge is +1 at the core and +1 in the perfect crystal. Its record lists doubts.", "r²SCAN": 0.13, "HSE06": 0.13, "dielectric-dependent r²SCAN hybrid": 0.12}, {"member": "perfect screw dislocation (glide set)", "note": "Its charge is +1 at the core and +1 in the perfect crystal.", "r²SCAN": 0.37, "HSE06": 0.37, "dielectric-dependent r²SCAN hybrid": 0.38}], "agreement": {"margin": 0.03, "all methods": {"on_each_member's_sign": {"agree": 7, "disagree": 0, "too_close_to_tell": 2}, "on_each_pair's_order": {"agree": 35, "disagree": 0, "too_close_to_tell": 1}}, "HSE06 against r²SCAN": {"on_each_member's_sign": {"agree": 7, "disagree": 0, "too_close_to_tell": 2}, "on_each_pair's_order": {"agree": 35, "disagree": 0, "too_close_to_tell": 1}, "mean_difference": 0.01, "mean_absolute_difference_as_percent_of_the_mean_size": 2.4, "mean_absolute_difference_in_changes_between_members_as_percent_of_their_mean_size": 3.2}, "dielectric-dependent r²SCAN hybrid against r²SCAN": {"on_each_member's_sign": {"agree": 7, "disagree": 0, "too_close_to_tell": 2}, "on_each_pair's_order": {"agree": 35, "disagree": 0, "too_close_to_tell": 1}, "mean_difference": 0.0111, "mean_absolute_difference_as_percent_of_the_mean_size": 3.8, "mean_absolute_difference_in_changes_between_members_as_percent_of_their_mean_size": 4.9}}}]}